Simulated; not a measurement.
{"formula": "Zr2NbSi2", "space_group": "P4/mbm", "property": "Bader charges", "method": {"name": "r²SCAN, with Bader's analysis of the density", "program": "our DFT code", "known_error": "In our tests on over 100 crystals, our DFT code's and VASP's mean charges of an element differed by 0.01 e in the median, and by about 0.3 e at most, in perchlorates, where our DFT code's match a calculation with all the electrons."}, "notes": ["A Bader charge is not an oxidation state: in a salt it's usually smaller, and in an alloy it also counts how the atoms share the space.", "Our own script averages the atoms' charges, and gives any maximum of the density on a bond between two like atoms of a non-metal or metalloid to those atoms.", "Electrons between the atoms, as in an electride, count as an atom's unless the density has a maximum there."], "structure": {"cell": {"a": 6.882, "c": 3.748}, "sites": [["Zr", "4g", 0.1756, 0.6756, 0], ["Nb", "2b", 0, 0, 0.5], ["Si", "4h", 0.3756, 0.8756, 0.5]], "relaxed_in": "r²SCAN", "starting_structure": "a calculated one from the Open Quantum Materials Database"}, "values": {"mean_charges_e": {"Zr": 1.35, "Nb": 0.31, "Si": -1.5}, "mean_basin_volumes_Å3": {"Zr": 14.6, "Nb": 19.3, "Si": 20.1}}, "ground_state": {"method": "r²SCAN", "program": "our DFT code", "energy_above_hull_meV_per_atom": 0, "magnetic_order": "none"}, "run_times": {"this_property": ["Our DFT code, r²SCAN single point with Bader charges (10 atoms, 450 k-points): 30 s on 4 vCPUs (AMD EPYC)."]}}